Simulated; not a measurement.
{"formula": "Li4MnFeO6", "space_group": "C2", "property": "magnetocrystalline anisotropy and orbital moments", "method": {"name": "r²SCAN with spin–orbit coupling, in the projected form, by second variation, without the spins' canting", "program": "dft", "known_error": "Our tests hardly cover such a crystal, and so don't give its error. r²SCAN has no unique form for spins that can tilt. On 60 random magnets with small cells, in the DFT code but with older PAW data and coarser k-meshes, the spin–orbit part in its multicollinear form, which we trust less, differed from the projected form's by a median of 21%, and had the other sign for 6."}, "notes": ["In the calculated order, spins are opposed in all of the Fe–Mn pairs at 2.85 Å and in none at 2.88 Å. The real crystal's pattern can be another.", "The anisotropy is for 0 K, and includes the dipolar energy. We haven't tested the orbital moments against measurements.", "An element's sites are numbered as they come in the structure.", "The remaining notes are on the crystal's structure and ground state.", "In our tests on oxides, the gap in r²SCAN with a U missed measured ones by 0.5 eV on average, and was about as often too wide as too narrow.", "r²SCAN+U can choose the wrong magnetic order, or give one to a crystal that really has none."], "caution": "Some of these results are doubtful; see the notes after them.", "values": {"anisotropy_constant_MJ_per_m3": 0.017, "anisotropy_energy_meV_per_magnetic_atom": 0.0053, "hard_axis": "[1 0 −0.82]", "direction_is_clear_of_the_known_error": false, "orbital_moments_μB": {"spins along b": {"Mn": -0.012, "Fe": 0.006, "O1": 0.002, "O3": 0.003}, "spins along [0.92 0 1]": {"Mn": -0.013, "Fe": 0.006, "O1": 0.002, "O3": 0.003}}}, "structure": {"cell": {"a": 4.91, "b": 8.67, "c": 4.98, "beta": 108.28}, "sites": [["Li", "2a", 0, 0, 0], ["Li", "2a", 0, 0.3187, 0], ["Li", "2a", 0, 0.65, 0], ["Li", "2b", 0, 0.1577, 0.5], ["Mn", "2b", 0, 0.4963, 0.5], ["Fe", "2b", 0, 0.829, 0.5], ["O", "4c", 0.2229, 0.653, 0.7288], ["O", "4c", 0.2372, 0.4822, 0.2676], ["O", "4c", 0.243, 0.8385, 0.2814]], "relaxed_in": "r²SCAN+U (U = 1.7 eV on Mn and 2.5 eV on Fe)", "starting_structure": "a calculated one from the Open Quantum Materials Database"}, "ground_state": {"method": "r²SCAN+U", "program": "dft", "energy_above_hull_meV_per_atom": 10, "magnetic_order": "antiferromagnetic"}, "notes_on_the_results": {"notes": ["These values may be far off, even in sign, since it is an insulator whose Fe has 4 of one spin's d orbitals, and none of the other's, over 80% full.", "Spin–orbit coupling is added to the collinear state by second variation. In r²SCAN the spin moments within atomic spheres are Mn ±2.46, Fe ±3.13, O1 ±0.11, O2 ±0.07 μB. This calculation leaves out the U, so its moments and gap differ from the ground state's. The magnetic atoms are taken to be those of Mn and Fe. Without spin–orbit coupling, and on a rough k-mesh, the gap is about 0.6 eV.", "The easiest direction comes out as b. Spins along [0.92 0 1] cost 0.005 meV per magnetic atom more, and along [1 0 −0.82], the hardest, 0.551. The barrier between the first two is K = 0.017 MJ/m³. K is less than semilocal functionals usually miss by in an insulator, so which direction is easier isn't settled.", "In meV per magnetic atom, the energy along [0.92 0 1] less that along b is made of −0.0114 from spin–orbit coupling in second variation and +0.0167 from the dipolar fields between the atoms (without a sample's shape). Half the change in each element's spin–orbit energy is Li +0.0000, Mn −0.0046, Fe −0.0062, O −0.0007. That splits what two elements cause together equally between them, and would add up to the first part if second order were exact.", "Orbital moments are means over a site's atoms, projected on orthogonalised (Löwdin) atomic orbitals, in second variation, and positive where parallel to the atom's spin.", "The dipolar part is summed over the spin density of the run without spin–orbit coupling. It leaves out each atom's field on itself, taking an atom to be all the points that lie nearest to it. With touching spheres as the atoms, it would be +0.0154 meV per magnetic atom, in place of +0.0167.", "In its projected form, r²SCAN sees the spin density only along the direction that is being tested, so a tilt of the spins away from that direction has no exchange field. Symmetry lets the spins cant when they lie along some of these directions. The projected form leaves out the energy of that canting, which can exceed the whole anisotropy, and reverse its sign. Second variation in the multicollinear form, which includes canting but can also give an ion a false anisotropy, above all one of spin ½, would make the whole energy along [0.92 0 1] less that along b +0.0209 meV per magnetic atom, in place of +0.0053.", "The finest k-mesh has 600 points, with a smearing of 0.05 eV. The directions are compared by their free energies at that smearing. The PAW data and the cutoff, of 594 eV, are the defaults of the DFT code."]}, "run_times": {"this_property": ["r²SCAN single point (24 atoms, 75 k-points, spin-polarised): 24 s on 4 vCPUs (Intel Xeon).", "NumPy and SciPy, dipolar sum over the spin density: 11 s on 4 vCPUs (Intel Xeon).", "r²SCAN single point with force-theorem magnetic anisotropy, continued from the converged state, 2 runs (24 atoms, 75 k-points, 600-point k-mesh for the non-self-consistent bands, spin-polarised): 7.4 to 9.0 min each on 4 vCPUs (Intel Xeon).", "Together these used 68 vCPU-minutes."]}}